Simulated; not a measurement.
{"material": "Zn on InP(110)", "family": "semiconductors under one contact", "design": {"semiconductor": "InP", "face": "(110)", "contact": "Zn"}, "name": "Zn on InP(110)", "semiconductor": "InP", "semiconductor_face": "(110)", "contact": "Zn", "contact_structure": "hcp", "contact_space_group": "P6_3/mmc", "spin": "none, so any magnetic order is left out", "terminating_element": null, "segregated_element": null, "method": "Periodic cells of alternating semiconductor and contact, each with two interfaces and its own orientation of the contact, which takes the strain. The learned potential PET-MAD chose each cell's endings and arrangement. Our DFT code then relaxed all but the semiconductor's middle in r²SCAN (PAW, 480 eV). A barrier joins r²SCAN's Fermi level to the bulk's HSE06 band edges through the electrostatic potential in that middle, with spin–orbit coupling in the valence edge. It and the interface energy are means of the cell's two interfaces. The interface energy is against the bulk semiconductor and the strained contact, whose strain energy is the learned potential's, at the chemical potentials given, which are in the middle of any range that is left free, and against the pure element for any added atoms. That with no reservoir has each cell at the potentials that favour it least, of those that the two crystals allow. A relaxation has settled once its forces are under 0.12 eV/Å and the next step promises under 0.03 eV, or once they are under 0.35 eV/Å and two steps have gained under 0.03 eV.", "check_against_measurements": {"summary": "The calculated electron barriers were compared with 84 published values, for cleanly laid metals and a few silicides on 16 semiconductors, and their difference between two semiconductors under one contact was 0.42 eV off (root mean square), or 0.38 eV without two partly finished cases. Diamond, SiC, GaN and ZnO were then set aside, as their barriers had been 0.6 to 1.2 eV off in separate checks of changing the contact, and on the other eleven it was 0.30 eV off, against 0.58 eV for predicting none, with barriers that were 0.16 eV too low on average, and nearly 0.4 eV on ZnS, ZnTe and CdTe. The difference between two contacts on one III–V crystal was worse than predicting none, and so was that between two nitrides or other such compounds on Si or Ge. On Ge, counting a later comparison, six of the seven contacts that were calculated under 0.35 eV measure 0.49 to 0.60. The ordered alloys, InAs, GaSb, AlSb, AlP, BP, BAs, BeTe, CdSe, the polar faces of CdS, compound contacts on any of these but Si and Ge, hole barriers, interface energies and the effect of changing the face are unchecked.", "properties": {"electron barrier": {"bar": "missed, with an error in a change of 0.42 eV, against a bar of 0.40 and 1.50 for predicting no change, once two partly finished cases are counted", "least_change_taken_as_resolved": "0.45 eV"}}, "failed": {"a barrier's change between two contacts on one III–V crystal": "an error in a change of 0.22 eV, against a bar of 0.40 and 0.17 for predicting no change", "a barrier's change between two nitrides or other such compounds on Si or Ge": "an error in a change of 0.36 eV, against a bar of 0.40 and 0.26 for predicting no change"}}, "notes": ["every interface is clean and at 0 K; the search lets the outer 3 to 4 Å of each crystal mix, which for a reactive metal can take up most or all of the contact, as that may be only 11 Å thick", "the search is short and can miss the lowest arrangement, and the barriers have no image lowering or band bending", "the k-mesh is shifted to leave out the zone's centre, so states at a band's very edge aren't sampled; a negative barrier means that the Fermi level lies in the band, and its size is rough", "VASP supplied the band edges' small steps from the k-mesh to the true extrema, and the spin–orbit shift"], "caution": "Some of these results are doubtful; see the notes after them.", "electron_barrier_eV": 0.33, "hole_barrier_eV": 1.01, "hse06_band_gap_eV": 1.34, "interface_energy_J_per_m2": 0.7, "interface_energy_with_no_reservoir_J_per_m2": 0.76, "values_are": "means over the cells", "cells_without_a_result": 0, "barrier_standard_error_eV": 0.07, "barrier_standard_error_is": "from the 0.14 eV by which such a contact's cells usually scatter", "chemical_potentials_against_the_elements_eV": {"In": -0.38, "P": -0.38, "Zn": 0.0}, "cells": [{"contact_face": "(0001)", "contact_strains_percent": [5.9, 3.8], "area_angstrom2": 98.6, "formula": "In46P48Zn86", "electron_barrier_eV": 0.31, "hole_barrier_eV": 1.03, "interface_energy_J_per_m2": 0.62, "k_mesh": [4, 2, 1], "largest_force_eV_per_angstrom": 0.054, "relaxation_settled": true, "thickest_mixed_layer_angstrom": 2.2, "contact_atoms": 86, "contact_atoms_over_3.6_angstrom_from_the_semiconductors": 58, "structure_from_the_learned_potential": {"lattice_angstrom": [[4.174, 5.904, 0.0], [-12.523, 5.904, 0.0], [-3.185, 1.004, 37.673]], "species": ["Zn", "Zn", "Zn", "Zn", "Zn", "Zn", "Zn", "Zn", "Zn", "Zn", "Zn", "Zn", "Zn", "Zn", "Zn", "Zn", "Zn", "Zn", "Zn", "Zn", "Zn", "Zn", "Zn", "Zn", "Zn", "In", "Zn", "P", "P", "In", "P", "In", "P", "In", "Zn", "P", "In", "In", "P", "In", "In", "P", "P", "P", "P", "P", "P", "In", "In", "In", "In", "In", "In", "In", "In", "P", "P", "P", "P", "In", "In", "In", "In", "P", "P", "P", "P", "In", "In", "In", "In", "P", "P", "P", "P", "In", "In", "In", "In", "P", "P", "P", "P", "In", "In", "In", "In", "P", "P", "P", "P", "In", "In", "In", "In", "P", "P", "P", "P", "In", "In", "P", "P", "P", "In", "P", "In", "P", "In", "P", "In", "In", "In", "P", "P", "Zn", "Zn", "In", "In", "P", "P", "P", "P", "Zn", "Zn", "Zn", "Zn", "Zn", "Zn", "Zn", "Zn", "Zn", "Zn", "Zn", "Zn", "Zn", "Zn", "Zn", "Zn", "Zn", "Zn", "Zn", "Zn", "Zn", "Zn", "Zn", "Zn", "Zn", "Zn", "Zn", "Zn", "Zn", "Zn", "Zn", "Zn", "Zn", "Zn", "Zn", "Zn", "Zn", "Zn", "Zn", "Zn", "Zn", "Zn", "Zn", "Zn", "Zn", "Zn", "Zn", "Zn", "Zn", "Zn", "Zn", "Zn", "Zn", "Zn", "Zn", "Zn", "Zn"], "cartesian_positions_angstrom": [[-8.261, 5.244, -15.886], [-8.92, 10.675, -15.868], [-3.655, 5.701, -15.774], [-1.168, 4.412, -15.782], [-5.795, 4.014, -15.777], [-6.326, 9.52, -15.757], [1.46, 3.157, -15.718], [-10.716, 6.258, -15.709], [1.016, 5.974, -15.687], [-1.441, 7.14, -15.616], [-6.08, 6.806, -15.623], [-3.432, 2.751, -15.549], [-0.939, 1.675, -15.526], [-3.919, 8.349, -15.435], [-8.62, 7.867, -15.419], [-7.441, 10.76, -13.704], [-4.343, 4.296, -13.684], [1.049, 1.629, -13.693], [-6.782, 5.273, -13.688], [2.596, 5.871, -13.657], [-4.902, 10.065, -13.639], [-2.182, 5.65, -13.586], [-6.802, 8.256, -13.531], [-2.208, 8.612, -13.482], [-2.135, 2.906, -13.34], [0.324, 4.342, -13.332], [-9.376, 9.13, -13.232], [-2.017, 7.332, -11.551], [-10.302, 7.515, -11.527], [-4.181, 5.828, -11.489], [-6.297, 7.289, -11.49], [-8.417, 5.729, -11.497], [-2.16, 1.492, -11.471], [0.031, 0.068, -11.333], [0.016, 6.153, -11.178], [0.003, 4.549, -9.462], [-2.084, 8.829, -9.411], [-6.266, 8.799, -9.406], [-4.173, 4.41, -9.386], [-2.034, 3.016, -9.387], [2.067, 3.069, -9.396], [-8.363, 4.37, -9.368], [-8.301, 10.35, -9.334], [-10.422, 7.42, -7.347], [-2.072, 1.497, -7.321], [-2.084, 7.368, -7.313], [-6.271, 7.357, -7.302], [-8.362, 5.898, -7.308], [0.014, 5.91, -7.301], [-4.175, 5.9, -7.301], [0.018, 0.045, -7.263], [-6.262, 8.855, -5.218], [-6.262, 2.952, -5.218], [-10.436, 8.855, -5.218], [-2.087, 2.952, -5.218], [-8.349, 4.428, -5.218], [-4.174, 4.428, -5.218], [-8.349, 10.331, -5.218], [0.0, 4.428, -5.218], [-8.349, 5.904, -3.131], [-4.174, 5.904, -3.131], [-12.524, 5.904, -3.131], [0.0, 5.904, -3.131], [-6.262, 7.38, -3.131], [-2.087, 7.38, -3.131], [-10.436, 7.38, -3.131], [-2.087, 1.476, -3.131], [-6.262, 8.855, -1.044], [-6.262, 2.952, -1.044], [-10.436, 8.855, -1.044], [-2.087, 2.952, -1.044], [-8.349, 4.428, -1.044], [-4.174, 4.428, -1.044], [-8.349, 10.331, -1.044], [0.0, 4.428, -1.044], [-8.349, 5.904, 1.044], [-4.174, 5.904, 1.044], [-12.524, 5.904, 1.044], [0.0, 5.904, 1.044], [-6.262, 7.38, 1.044], [-2.087, 7.38, 1.044], [-10.436, 7.38, 1.044], [-2.087, 1.476, 1.044], [-6.262, 8.855, 3.131], [-6.262, 2.952, 3.131], [-10.436, 8.855, 3.131], [-2.087, 2.952, 3.131], [-8.349, 4.428, 3.131], [-4.174, 4.428, 3.131], [-8.349, 10.331, 3.131], [0.0, 4.428, 3.131], [-8.349, 5.904, 5.218], [-4.174, 5.904, 5.218], [-12.524, 5.904, 5.218], [0.0, 5.904, 5.218], [-6.262, 7.38, 5.218], [-2.087, 7.38, 5.218], [-10.436, 7.38, 5.218], [-2.087, 1.476, 5.218], [-2.095, 2.995, 7.262], [-6.288, 8.856, 7.292], [-8.37, 4.398, 7.296], [-4.208, 4.408, 7.305], [0.014, 4.43, 7.306], [-10.407, 8.868, 7.314], [-8.334, 10.379, 7.345], [-2.115, 8.807, 7.351], [-6.313, 7.292, 9.318], [-0.005, 5.954, 9.355], [-2.094, 1.529, 9.339], [0.034, 0.136, 9.387], [-8.42, 5.862, 9.38], [-4.186, 5.868, 9.398], [-10.385, 7.502, 9.478], [-2.121, 7.372, 9.488], [2.153, 3.152, 11.231], [-2.182, 8.825, 11.331], [-2.073, 3.005, 11.395], [-6.416, 8.705, 11.402], [-8.373, 4.232, 11.409], [0.08, 4.451, 11.471], [-4.387, 4.306, 11.5], [-8.292, 10.489, 11.515], [-11.499, 6.161, 13.162], [-4.291, 8.315, 13.285], [0.28, 5.898, 13.309], [-8.843, 5.398, 13.331], [-4.34, 5.686, 13.354], [0.654, 2.814, 13.378], [-4.025, 2.616, 13.392], [-2.062, 7.158, 13.393], [-9.321, 7.876, 13.416], [2.8, 4.658, 13.487], [-1.59, 1.407, 13.485], [-6.726, 7.088, 13.494], [-5.511, 9.516, 15.326], [-2.68, 5.484, 15.332], [-7.291, 5.217, 15.356], [-4.906, 3.984, 15.477], [-0.281, 4.294, 15.474], [-10.042, 6.268, 15.446], [-7.986, 10.619, 15.505], [0.004, 1.564, 15.527], [-0.581, 7.095, 15.525], [1.887, 5.95, 15.524], [-2.486, 2.842, 15.541], [-10.264, 9.063, 15.567], [-5.175, 6.806, 15.542], [-2.974, 8.492, 15.535], [-7.771, 8.007, 15.608], [0.367, 5.794, 17.67], [-4.04, 2.661, 17.718], [2.913, 4.633, 17.636], [-1.553, 1.495, 17.69], [-1.838, 4.242, 17.628], [-7.016, 9.368, 17.687], [-11.543, 6.198, 17.644], [0.692, 3.04, 17.7], [-4.534, 8.233, 17.671], [-8.993, 5.031, 17.578], [-9.29, 7.779, 17.694], [-2.124, 7.001, 17.654], [-6.499, 3.912, 17.647], [-6.797, 6.631, 17.677], [-4.296, 5.431, 17.668], [-0.26, 4.309, 19.802], [-0.553, 7.14, 19.813], [-10.285, 9.108, 19.863], [2.01, 5.936, 19.756], [-2.526, 2.754, 19.913], [-7.742, 8.001, 19.879], [-7.995, 10.652, 19.76], [0.063, 1.64, 19.81], [-5.23, 6.785, 19.79], [-5.523, 9.508, 19.837], [-9.894, 6.367, 19.75], [-2.729, 5.518, 19.785], [-3.03, 8.326, 19.897], [-7.43, 5.16, 19.772], [-5.011, 3.962, 19.863]]}, "structure_relaxed_in_r2scan": {"lattice_angstrom": [[4.174, 5.904, 0.0], [-12.523, 5.904, 0.0], [-3.223, 1.064, 37.692]], "species": ["Zn", "Zn", "Zn", "Zn", "Zn", "Zn", "Zn", "Zn", "Zn", "Zn", "Zn", "Zn", "Zn", "Zn", "Zn", "Zn", "Zn", "Zn", "Zn", "Zn", "Zn", "Zn", "Zn", "Zn", "Zn", "In", "Zn", "P", "P", "In", "P", "In", "P", "In", "Zn", "P", "In", "In", "P", "In", "In", "P", "P", "P", "P", "P", "P", "In", "In", "In", "In", "In", "In", "In", "In", "P", "P", "P", "P", "In", "In", "In", "In", "P", "P", "P", "P", "In", "In", "In", "In", "P", "P", "P", "P", "In", "In", "In", "In", "P", "P", "P", "P", "In", "In", "In", "In", "P", "P", "P", "P", "In", "In", "In", "In", "P", "P", "P", "P", "In", "In", "P", "P", "P", "In", "P", "In", "P", "In", "P", "In", "In", "In", "P", "P", "Zn", "Zn", "In", "In", "P", "P", "P", "P", "Zn", "Zn", "Zn", "Zn", "Zn", "Zn", "Zn", "Zn", "Zn", "Zn", "Zn", "Zn", "Zn", "Zn", "Zn", "Zn", "Zn", "Zn", "Zn", "Zn", "Zn", "Zn", "Zn", "Zn", "Zn", "Zn", "Zn", "Zn", "Zn", "Zn", "Zn", "Zn", "Zn", "Zn", "Zn", "Zn", "Zn", "Zn", "Zn", "Zn", "Zn", "Zn", "Zn", "Zn", "Zn", "Zn", "Zn", "Zn", "Zn", "Zn", "Zn", "Zn", "Zn", "Zn", "Zn", "Zn", "Zn"], "cartesian_positions_angstrom": [[-8.285, 5.241, -15.848], [-8.914, 10.648, -15.869], [-3.646, 5.709, -15.749], [-1.115, 4.392, -15.802], [-5.79, 3.993, -15.768], [-6.346, 9.537, -15.771], [1.45, 3.108, -15.736], [-10.714, 6.277, -15.706], [1.051, 5.969, -15.701], [-1.419, 7.11, -15.632], [-6.08, 6.786, -15.652], [-3.416, 2.759, -15.572], [-0.945, 1.648, -15.618], [-3.942, 8.364, -15.446], [-8.606, 7.878, -15.532], [-7.448, 10.758, -13.672], [-4.32, 4.267, -13.67], [0.908, 1.617, -13.684], [-6.763, 5.27, -13.664], [2.662, 5.878, -13.647], [-4.895, 10.035, -13.616], [-2.145, 5.597, -13.548], [-6.813, 8.277, -13.523], [-2.241, 8.615, -13.476], [-2.06, 2.831, -13.386], [0.369, 4.372, -13.356], [-9.425, 9.063, -13.34], [-2.047, 7.327, -11.542], [-10.312, 7.554, -11.515], [-4.205, 5.843, -11.5], [-6.353, 7.261, -11.488], [-8.466, 5.73, -11.485], [-2.173, 1.486, -11.45], [0.06, 0.114, -11.305], [-0.002, 6.173, -11.164], [-0.005, 4.558, -9.459], [-2.091, 8.827, -9.412], [-6.29, 8.785, -9.412], [-4.185, 4.414, -9.388], [-2.037, 3.025, -9.392], [2.07, 3.091, -9.4], [-8.384, 4.351, -9.358], [-8.3, 10.366, -9.325], [-10.422, 7.434, -7.344], [-2.079, 1.506, -7.317], [-2.091, 7.372, -7.307], [-6.28, 7.356, -7.298], [-8.372, 5.894, -7.312], [0.01, 5.911, -7.303], [-4.182, 5.898, -7.307], [0.019, 0.055, -7.26], [-6.262, 8.855, -5.218], [-6.262, 2.952, -5.218], [-10.436, 8.855, -5.218], [-2.087, 2.952, -5.218], [-8.349, 4.428, -5.218], [-4.174, 4.428, -5.218], [-8.349, 10.331, -5.218], [0.0, 4.428, -5.218], [-8.349, 5.904, -3.131], [-4.174, 5.904, -3.131], [-12.524, 5.904, -3.131], [0.0, 5.904, -3.131], [-6.262, 7.38, -3.131], [-2.087, 7.38, -3.131], [-10.436, 7.38, -3.131], [-2.087, 1.476, -3.131], [-6.262, 8.855, -1.044], [-6.262, 2.952, -1.044], [-10.436, 8.855, -1.044], [-2.087, 2.952, -1.044], [-8.349, 4.428, -1.044], [-4.174, 4.428, -1.044], [-8.349, 10.331, -1.044], [0.0, 4.428, -1.044], [-8.349, 5.904, 1.044], [-4.174, 5.904, 1.044], [-12.524, 5.904, 1.044], [0.0, 5.904, 1.044], [-6.262, 7.38, 1.044], [-2.087, 7.38, 1.044], [-10.436, 7.38, 1.044], [-2.087, 1.476, 1.044], [-6.262, 8.855, 3.131], [-6.262, 2.952, 3.131], [-10.436, 8.855, 3.131], [-2.087, 2.952, 3.131], [-8.349, 4.428, 3.131], [-4.174, 4.428, 3.131], [-8.349, 10.331, 3.131], [0.0, 4.428, 3.131], [-8.349, 5.904, 5.218], [-4.174, 5.904, 5.218], [-12.524, 5.904, 5.218], [0.0, 5.904, 5.218], [-6.262, 7.38, 5.218], [-2.087, 7.38, 5.218], [-10.436, 7.38, 5.218], [-2.087, 1.476, 5.218], [-2.087, 2.988, 7.265], [-6.286, 8.844, 7.3], [-8.368, 4.388, 7.287], [-4.203, 4.402, 7.296], [0.02, 4.429, 7.303], [-10.395, 8.866, 7.316], [-8.326, 10.383, 7.343], [-2.11, 8.798, 7.357], [-6.31, 7.267, 9.315], [0.002, 5.957, 9.351], [-2.082, 1.519, 9.34], [0.058, 0.144, 9.393], [-8.416, 5.837, 9.384], [-4.172, 5.86, 9.394], [-10.36, 7.499, 9.47], [-2.114, 7.362, 9.489], [2.2, 3.132, 11.234], [-2.179, 8.802, 11.351], [-2.062, 3.018, 11.392], [-6.422, 8.682, 11.405], [-8.386, 4.176, 11.384], [0.115, 4.427, 11.458], [-4.378, 4.284, 11.483], [-8.255, 10.498, 11.518], [-11.477, 6.141, 13.188], [-4.313, 8.294, 13.302], [0.278, 5.87, 13.296], [-8.782, 5.386, 13.301], [-4.275, 5.686, 13.32], [0.638, 2.798, 13.34], [-4.078, 2.57, 13.336], [-2.075, 7.108, 13.402], [-9.352, 7.831, 13.416], [2.837, 4.633, 13.471], [-1.609, 1.39, 13.467], [-6.714, 7.01, 13.482], [-5.496, 9.526, 15.367], [-2.655, 5.504, 15.336], [-7.3, 5.226, 15.388], [-4.906, 4.029, 15.485], [-0.267, 4.316, 15.497], [-10.013, 6.269, 15.472], [-8.004, 10.661, 15.57], [-0.008, 1.575, 15.534], [-0.556, 7.122, 15.539], [1.902, 5.913, 15.516], [-2.493, 2.847, 15.504], [-10.271, 9.066, 15.563], [-5.181, 6.825, 15.55], [-2.947, 8.477, 15.532], [-7.763, 8.063, 15.561], [0.349, 5.806, 17.678], [-4.042, 2.692, 17.709], [2.881, 4.652, 17.655], [-1.572, 1.499, 17.685], [-1.847, 4.252, 17.623], [-7.045, 9.38, 17.701], [-11.57, 6.221, 17.67], [0.673, 3.05, 17.7], [-4.541, 8.256, 17.674], [-9.016, 5.066, 17.617], [-9.308, 7.775, 17.685], [-2.111, 7.032, 17.677], [-6.514, 3.932, 17.656], [-6.809, 6.666, 17.653], [-4.298, 5.487, 17.66], [-0.262, 4.326, 19.826], [-0.545, 7.169, 19.826], [-10.27, 9.127, 19.829], [1.976, 5.969, 19.762], [-2.533, 2.766, 19.897], [-7.752, 8.006, 19.863], [-8.003, 10.676, 19.803], [0.043, 1.65, 19.809], [-5.241, 6.796, 19.816], [-5.523, 9.55, 19.834], [-9.947, 6.38, 19.795], [-2.709, 5.547, 19.775], [-3.046, 8.351, 19.883], [-7.43, 5.199, 19.78], [-4.995, 4.019, 19.84]]}}, {"contact_face": "(10-10)", "contact_strains_percent": [3.9, -5.7], "area_angstrom2": 98.6, "formula": "In49P52Zn94", "electron_barrier_eV": 0.34, "hole_barrier_eV": 1.0, "interface_energy_J_per_m2": 0.65, "k_mesh": [4, 4, 1], "largest_force_eV_per_angstrom": 0.053, "relaxation_settled": true, "thickest_mixed_layer_angstrom": 0.4, "contact_atoms": 94, "contact_atoms_over_3.6_angstrom_from_the_semiconductors": 66, "structure_from_the_learned_potential": {"lattice_angstrom": [[8.349, 5.904, 0.0], [-8.349, 5.904, 0.0], [-0.39, 0.239, 40.887]], "species": ["Zn", "Zn", "Zn", "Zn", "Zn", "Zn", "Zn", "Zn", "Zn", "Zn", "Zn", "Zn", "Zn", "Zn", "Zn", "Zn", "Zn", "Zn", "Zn", "Zn", "Zn", "Zn", "Zn", "Zn", "Zn", "Zn", "Zn", "Zn", "Zn", "P", "P", "P", "P", "Zn", "In", "In", "Zn", "P", "P", "In", "In", "P", "In", "P", "In", "In", "P", "P", "In", "P", "P", "In", "In", "In", "In", "In", "In", "P", "P", "P", "P", "In", "In", "In", "In", "P", "P", "P", "P", "In", "In", "In", "In", "P", "P", "P", "P", "In", "In", "In", "In", "P", "P", "P", "P", "In", "In", "In", "In", "P", "P", "P", "P", "In", "In", "In", "In", "P", "P", "P", "P", "In", "In", "P", "In", "In", "P", "P", "P", "In", "In", "In", "P", "In", "P", "P", "P", "In", "P", "In", "P", "P", "In", "In", "P", "Zn", "P", "In", "P", "P", "In", "P", "In", "Zn", "Zn", "Zn", "Zn", "Zn", "Zn", "Zn", "Zn", "Zn", "Zn", "Zn", "Zn", "Zn", "Zn", "Zn", "Zn", "Zn", "Zn", "Zn", "Zn", "Zn", "Zn", "Zn", "Zn", "Zn", "Zn", "Zn", "Zn", "Zn", "Zn", "Zn", "Zn", "Zn", "Zn", "Zn", "Zn", "Zn", "Zn", "Zn", "Zn", "Zn", "Zn", "Zn", "Zn", "Zn", "Zn", "Zn", "Zn", "Zn", "Zn", "Zn", "Zn", "Zn", "Zn", "Zn", "Zn", "Zn", "Zn", "Zn", "Zn", "Zn", "Zn"], "cartesian_positions_angstrom": [[0.389, 4.815, -16.615], [0.132, 8.764, -15.474], [2.151, 6.859, -15.578], [6.758, 4.648, -16.217], [2.608, 3.902, -15.995], [-3.474, 6.055, -16.251], [-3.456, 8.808, -15.5], [4.475, 5.717, -15.304], [-1.22, 6.581, -15.23], [6.622, 7.107, -15.412], [2.262, 10.325, -15.491], [-5.711, 7.112, -15.374], [8.833, 6.236, -16.563], [-1.832, 4.083, -15.527], [4.33, 8.511, -15.341], [0.432, 2.492, -15.161], [0.608, 7.222, -13.539], [2.575, 5.444, -13.483], [4.429, 3.885, -13.161], [0.124, 4.634, -13.872], [0.31, 10.481, -13.716], [-3.648, 7.14, -13.593], [-1.577, 8.749, -13.337], [6.305, 5.501, -13.384], [-3.581, 4.58, -13.638], [-1.688, 2.822, -13.302], [2.054, 2.894, -13.209], [2.703, 8.958, -13.299], [-5.847, 5.71, -13.187], [6.188, 7.373, -11.488], [-2.172, 7.379, -11.413], [2.187, 7.379, -11.609], [2.144, 1.457, -11.35], [4.221, 5.958, -11.418], [-0.243, 5.671, -11.43], [0.004, 11.844, -11.375], [-4.135, 5.992, -11.222], [4.186, 4.557, -9.498], [-4.158, 4.463, -9.47], [-2.122, 2.926, -9.355], [-2.142, 8.912, -9.365], [0.01, 4.362, -9.313], [2.119, 8.854, -9.432], [0.009, 10.292, -9.38], [2.176, 3.009, -9.307], [4.172, 5.892, -7.315], [6.268, 7.357, -7.289], [-2.107, 7.389, -7.313], [-4.167, 5.87, -7.321], [-6.238, 7.369, -7.291], [2.098, 7.389, -7.333], [0.018, 11.804, -7.303], [-0.005, 5.942, -7.28], [-2.087, 8.855, -5.218], [2.087, 2.952, -5.218], [2.087, 8.855, -5.218], [-2.087, 2.952, -5.218], [-4.174, 4.428, -5.218], [0.0, 10.331, -5.218], [0.0, 4.428, -5.218], [4.174, 4.428, -5.218], [0.0, 0.0, -3.131], [4.174, 5.904, -3.131], [-4.174, 5.904, -3.131], [0.0, 5.904, -3.131], [-2.087, 7.38, -3.131], [-6.262, 7.38, -3.131], [2.087, 7.38, -3.131], [6.262, 7.38, -3.131], [2.087, 2.952, -1.044], [-2.087, 2.952, -1.044], [-2.087, 8.855, -1.044], [2.087, 8.855, -1.044], [0.0, 10.331, -1.044], [4.174, 4.428, -1.044], [-4.174, 4.428, -1.044], [0.0, 4.428, -1.044], [4.174, 5.904, 1.044], [0.0, 5.904, 1.044], [-8.349, 5.904, 1.044], [-4.174, 5.904, 1.044], [-6.262, 7.38, 1.044], [6.262, 7.38, 1.044], [-2.087, 7.38, 1.044], [2.087, 7.38, 1.044], [-2.087, 2.952, 3.131], [2.087, 8.855, 3.131], [2.087, 2.952, 3.131], [-2.087, 8.855, 3.131], [4.174, 4.428, 3.131], [0.0, 4.428, 3.131], [0.0, 10.331, 3.131], [-4.174, 4.428, 3.131], [0.0, 5.904, 5.218], [-4.174, 5.904, 5.218], [4.174, 5.904, 5.218], [0.0, 0.0, 5.218], [6.262, 7.38, 5.218], [2.087, 7.38, 5.218], [-6.262, 7.38, 5.218], [-2.087, 7.38, 5.218], [-2.095, 8.868, 7.287], [2.08, 8.86, 7.29], [-4.177, 4.421, 7.301], [2.086, 2.955, 7.303], [-2.096, 2.944, 7.303], [-0.003, 10.336, 7.314], [-0.007, 4.42, 7.307], [4.167, 4.437, 7.327], [-4.175, 5.904, 9.371], [8.344, 5.929, 9.386], [-0.01, 5.907, 9.384], [-2.093, 7.388, 9.374], [4.148, 5.893, 9.435], [-6.251, 7.377, 9.393], [2.071, 7.385, 9.383], [6.236, 7.367, 9.395], [-2.095, 8.921, 11.409], [0.013, 4.357, 11.422], [2.057, 8.907, 11.418], [-4.173, 4.423, 11.466], [4.137, 4.434, 11.562], [-2.098, 2.932, 11.476], [2.085, 2.888, 11.519], [-0.024, 10.42, 11.534], [0.007, 0.008, 13.408], [-1.918, 7.346, 13.452], [-4.193, 5.916, 13.525], [1.98, 7.404, 13.522], [1.985, 1.44, 13.639], [0.04, 5.62, 13.608], [6.235, 7.422, 13.627], [4.207, 5.762, 13.778], [0.141, 8.974, 14.417], [-2.86, 3.027, 15.311], [1.251, 10.958, 15.646], [-1.322, 10.822, 15.647], [2.558, 8.624, 15.43], [-0.349, 1.543, 15.447], [2.204, 2.675, 15.696], [-1.983, 8.293, 15.631], [2.283, 5.333, 15.898], [4.492, 4.087, 15.948], [-4.634, 4.869, 16.059], [-0.056, 4.232, 15.906], [-2.252, 5.63, 15.625], [-3.888, 7.403, 16.866], [-0.779, 6.503, 17.518], [-0.116, 8.982, 17.261], [4.026, 8.529, 17.457], [0.051, 11.51, 17.918], [3.912, 6.031, 17.963], [6.213, 7.217, 17.521], [1.812, 9.575, 18.826], [1.7, 7.262, 17.659], [0.248, 2.418, 17.761], [6.073, 4.719, 18.085], [-2.009, 3.999, 17.73], [-6.066, 6.598, 17.574], [3.799, 3.545, 18.503], [1.24, 4.758, 18.259], [-4.252, 4.869, 18.662], [-2.113, 8.259, 18.909], [-2.126, 5.734, 19.707], [3.243, 7.636, 19.98], [-4.393, 7.155, 19.568], [1.064, 8.573, 21.148], [1.818, 2.667, 19.928], [-0.846, 10.22, 20.321], [-0.613, 3.626, 20.045], [5.132, 5.848, 20.47], [-1.352, 7.751, 21.278], [-5.047, 4.044, 21.064], [4.728, 3.147, 21.096], [-6.692, 5.912, 20.097], [2.762, 5.082, 20.449], [-0.884, 1.063, 19.92], [0.458, 6.246, 20.226], [-2.816, 2.556, 21.026], [-3.636, 6.347, 21.911], [2.331, 8.875, 23.391], [-5.171, 8.174, 23.135], [-0.04, 10.106, 22.92], [1.227, 3.956, 22.251], [6.753, 6.232, 22.38], [-1.326, 5.138, 22.087], [4.526, 7.332, 23.352], [-2.373, 8.405, 23.486], [-5.943, 5.632, 23.029], [4.278, 4.77, 22.968], [0.822, 1.487, 21.985], [2.188, 6.298, 22.725], [-1.131, 2.812, 23.222], [-0.006, 7.442, 23.403], [-3.559, 4.051, 23.166]]}, "structure_relaxed_in_r2scan": {"lattice_angstrom": [[8.349, 5.904, 0.0], [-8.349, 5.904, 0.0], [-0.425, 0.183, 40.904]], "species": ["Zn", "Zn", "Zn", "Zn", "Zn", "Zn", "Zn", "Zn", "Zn", "Zn", "Zn", "Zn", "Zn", "Zn", "Zn", "Zn", "Zn", "Zn", "Zn", "Zn", "Zn", "Zn", "Zn", "Zn", "Zn", "Zn", "Zn", "Zn", "Zn", "P", "P", "P", "P", "Zn", "In", "In", "Zn", "P", "P", "In", "In", "P", "In", "P", "In", "In", "P", "P", "In", "P", "P", "In", "In", "In", "In", "In", "In", "P", "P", "P", "P", "In", "In", "In", "In", "P", "P", "P", "P", "In", "In", "In", "In", "P", "P", "P", "P", "In", "In", "In", "In", "P", "P", "P", "P", "In", "In", "In", "In", "P", "P", "P", "P", "In", "In", "In", "In", "P", "P", "P", "P", "In", "In", "P", "In", "In", "P", "P", "P", "In", "In", "In", "P", "In", "P", "P", "P", "In", "P", "In", "P", "P", "In", "In", "P", "Zn", "P", "In", "P", "P", "In", "P", "In", "Zn", "Zn", "Zn", "Zn", "Zn", "Zn", "Zn", "Zn", "Zn", "Zn", "Zn", "Zn", "Zn", "Zn", "Zn", "Zn", "Zn", "Zn", "Zn", "Zn", "Zn", "Zn", "Zn", "Zn", "Zn", "Zn", "Zn", "Zn", "Zn", "Zn", "Zn", "Zn", "Zn", "Zn", "Zn", "Zn", "Zn", "Zn", "Zn", "Zn", "Zn", "Zn", "Zn", "Zn", "Zn", "Zn", "Zn", "Zn", "Zn", "Zn", "Zn", "Zn", "Zn", "Zn", "Zn", "Zn", "Zn", "Zn", "Zn", "Zn", "Zn", "Zn"], "cartesian_positions_angstrom": [[0.36, 4.831, -16.581], [0.212, 8.738, -15.461], [2.192, 6.92, -15.545], [6.839, 4.626, -16.108], [2.64, 3.925, -16.088], [-3.53, 6.03, -16.257], [-3.444, 8.771, -15.544], [4.479, 5.716, -15.349], [-1.251, 6.596, -15.259], [6.655, 7.12, -15.414], [2.327, 10.367, -15.548], [-5.689, 7.154, -15.395], [8.877, 6.267, -16.59], [-1.873, 4.076, -15.505], [4.348, 8.466, -15.309], [0.453, 2.54, -15.201], [0.624, 7.181, -13.538], [2.552, 5.402, -13.547], [4.429, 3.887, -13.233], [0.101, 4.622, -13.835], [0.291, 10.52, -13.784], [-3.624, 7.086, -13.652], [-1.593, 8.689, -13.387], [6.298, 5.513, -13.385], [-3.598, 4.494, -13.558], [-1.644, 2.824, -13.274], [2.039, 2.88, -13.182], [2.672, 8.925, -13.345], [-5.83, 5.729, -13.232], [6.199, 7.362, -11.489], [-2.215, 7.395, -11.411], [2.182, 7.388, -11.608], [2.13, 1.452, -11.335], [4.201, 5.978, -11.432], [-0.294, 5.689, -11.414], [0.007, 11.83, -11.384], [-4.159, 6.001, -11.207], [4.173, 4.574, -9.505], [-4.168, 4.455, -9.463], [-2.127, 2.929, -9.356], [-2.164, 8.922, -9.371], [0.003, 4.367, -9.303], [2.114, 8.845, -9.443], [-0.001, 10.282, -9.376], [2.173, 3.015, -9.308], [4.165, 5.895, -7.32], [6.262, 7.356, -7.284], [-2.114, 7.396, -7.309], [-4.168, 5.867, -7.33], [-6.239, 7.37, -7.283], [2.094, 7.395, -7.321], [0.016, 11.801, -7.314], [-0.011, 5.945, -7.285], [-2.087, 8.855, -5.218], [2.087, 2.952, -5.218], [2.087, 8.855, -5.218], [-2.087, 2.952, -5.218], [-4.174, 4.428, -5.218], [0.0, 10.331, -5.218], [0.0, 4.428, -5.218], [4.174, 4.428, -5.218], [0.0, 0.0, -3.131], [4.174, 5.904, -3.131], [-4.174, 5.904, -3.131], [0.0, 5.904, -3.131], [-2.087, 7.38, -3.131], [-6.262, 7.38, -3.131], [2.087, 7.38, -3.131], [6.262, 7.38, -3.131], [2.087, 2.952, -1.044], [-2.087, 2.952, -1.044], [-2.087, 8.855, -1.044], [2.087, 8.855, -1.044], [0.0, 10.331, -1.044], [4.174, 4.428, -1.044], [-4.174, 4.428, -1.044], [0.0, 4.428, -1.044], [4.174, 5.904, 1.044], [0.0, 5.904, 1.044], [-8.349, 5.904, 1.044], [-4.174, 5.904, 1.044], [-6.262, 7.38, 1.044], [6.262, 7.38, 1.044], [-2.087, 7.38, 1.044], [2.087, 7.38, 1.044], [-2.087, 2.952, 3.131], [2.087, 8.855, 3.131], [2.087, 2.952, 3.131], [-2.087, 8.855, 3.131], [4.174, 4.428, 3.131], [0.0, 4.428, 3.131], [0.0, 10.331, 3.131], [-4.174, 4.428, 3.131], [0.0, 5.904, 5.218], [-4.174, 5.904, 5.218], [4.174, 5.904, 5.218], [0.0, 0.0, 5.218], [6.262, 7.38, 5.218], [2.087, 7.38, 5.218], [-6.262, 7.38, 5.218], [-2.087, 7.38, 5.218], [-2.095, 8.869, 7.29], [2.082, 8.862, 7.294], [-4.173, 4.425, 7.301], [2.087, 2.956, 7.304], [-2.091, 2.943, 7.31], [-0.005, 10.34, 7.312], [-0.006, 4.425, 7.3], [4.167, 4.442, 7.324], [-4.177, 5.911, 9.378], [8.346, 5.924, 9.398], [-0.003, 5.912, 9.38], [-2.088, 7.386, 9.366], [4.163, 5.896, 9.44], [-6.255, 7.38, 9.386], [2.08, 7.384, 9.378], [6.245, 7.38, 9.407], [-2.072, 8.904, 11.413], [0.033, 4.376, 11.413], [2.056, 8.894, 11.429], [-4.186, 4.434, 11.466], [4.166, 4.434, 11.556], [-2.089, 2.963, 11.487], [2.103, 2.9, 11.508], [-0.016, 10.414, 11.534], [0.055, -0.052, 13.447], [-1.929, 7.288, 13.424], [-4.227, 5.918, 13.542], [2.022, 7.419, 13.551], [1.975, 1.459, 13.617], [0.086, 5.637, 13.61], [6.241, 7.476, 13.643], [4.261, 5.771, 13.78], [0.184, 8.985, 14.472], [-2.816, 3.089, 15.327], [1.274, 10.98, 15.713], [-1.33, 10.832, 15.632], [2.585, 8.705, 15.422], [-0.379, 1.568, 15.425], [2.169, 2.657, 15.689], [-2.012, 8.346, 15.536], [2.244, 5.332, 15.892], [4.463, 4.093, 15.922], [-4.602, 4.922, 16.136], [-0.113, 4.266, 15.915], [-2.258, 5.708, 15.64], [-3.879, 7.454, 16.861], [-0.765, 6.51, 17.565], [-0.15, 9.006, 17.253], [4.027, 8.549, 17.464], [0.032, 11.564, 17.881], [3.908, 6.045, 17.913], [6.212, 7.25, 17.616], [1.717, 9.56, 18.903], [1.689, 7.29, 17.653], [0.229, 2.436, 17.707], [6.078, 4.723, 18.096], [-2.049, 4.026, 17.763], [-6.075, 6.661, 17.615], [3.786, 3.559, 18.487], [1.22, 4.759, 18.273], [-4.323, 4.807, 18.79], [-2.106, 8.268, 18.908], [-2.144, 5.772, 19.708], [3.241, 7.59, 19.97], [-4.383, 7.191, 19.532], [1.064, 8.494, 21.179], [1.754, 2.632, 19.843], [-0.798, 10.188, 20.314], [-0.664, 3.638, 20.025], [5.151, 5.837, 20.483], [-1.327, 7.729, 21.284], [-5.101, 3.943, 21.131], [4.812, 3.168, 21.094], [-6.596, 5.896, 20.16], [2.775, 5.014, 20.496], [-0.848, 1.065, 19.949], [0.481, 6.223, 20.243], [-2.84, 2.521, 21.047], [-3.648, 6.375, 21.867], [2.315, 8.818, 23.406], [-5.199, 8.168, 23.052], [-0.058, 10.026, 22.95], [1.182, 3.928, 22.256], [6.785, 6.141, 22.39], [-1.368, 5.14, 22.106], [4.584, 7.319, 23.335], [-2.372, 8.409, 23.464], [-5.992, 5.607, 22.949], [4.364, 4.747, 23.004], [0.792, 1.484, 21.952], [2.221, 6.247, 22.786], [-1.174, 2.758, 23.207], [-0.028, 7.356, 23.441], [-3.57, 4.035, 23.178]]}}, {"contact_face": "(0001)", "contact_strains_percent": [5.9, 3.8], "area_angstrom2": 98.6, "formula": "In46P48Zn85", "electron_barrier_eV": 0.36, "hole_barrier_eV": 0.97, "interface_energy_J_per_m2": 0.72, "rough_electron_barriers_at_the_semiconductors_upper_and_lower_faces_from_the_field_in_its_middle_eV": [0.46, 0.27], "k_mesh": [4, 2, 1], "largest_force_eV_per_angstrom": 0.043, "relaxation_settled": true, "thickest_mixed_layer_angstrom": 0.5, "contact_atoms": 85, "contact_atoms_over_3.6_angstrom_from_the_semiconductors": 60, "structure_from_the_learned_potential": {"lattice_angstrom": [[-8.349, 0.0, 0.0], [-4.174, -11.807, 0.0], [1.724, -2.111, 37.732]], "species": ["Zn", "Zn", "Zn", "Zn", "Zn", "Zn", "Zn", "Zn", "Zn", "Zn", "Zn", "Zn", "Zn", "Zn", "Zn", "Zn", "Zn", "Zn", "Zn", "Zn", "Zn", "Zn", "Zn", "Zn", "Zn", "Zn", "In", "P", "P", "In", "P", "P", "In", "Zn", "In", "In", "P", "P", "P", "P", "In", "In", "P", "P", "P", "P", "In", "In", "In", "In", "In", "In", "In", "In", "P", "P", "P", "P", "In", "In", "In", "In", "P", "P", "P", "P", "In", "In", "In", "In", "P", "P", "P", "P", "In", "In", "In", "In", "P", "P", "P", "P", "In", "In", "In", "In", "P", "P", "P", "P", "In", "In", "In", "In", "P", "P", "P", "P", "In", "In", "In", "P", "P", "P", "In", "P", "P", "In", "In", "In", "P", "In", "P", "P", "In", "Zn", "P", "P", "P", "In", "In", "P", "Zn", "Zn", "Zn", "Zn", "Zn", "Zn", "Zn", "Zn", "Zn", "Zn", "Zn", "Zn", "Zn", "Zn", "Zn", "Zn", "Zn", "Zn", "Zn", "Zn", "Zn", "Zn", "Zn", "Zn", "Zn", "Zn", "Zn", "Zn", "Zn", "Zn", "Zn", "Zn", "Zn", "Zn", "Zn", "Zn", "Zn", "Zn", "Zn", "Zn", "Zn", "Zn", "Zn", "Zn", "Zn", "Zn", "Zn", "Zn", "Zn", "Zn", "Zn", "Zn", "Zn", "Zn", "Zn", "Zn", "Zn"], "cartesian_positions_angstrom": [[-8.301, -0.214, -15.77], [-5.566, -0.317, -15.709], [-2.69, -0.218, -15.711], [-6.799, -7.335, -15.688], [-8.35, -9.466, -15.645], [-11.144, -9.689, -15.587], [-7.0, -2.842, -15.605], [-4.078, -2.778, -15.594], [-5.357, -9.618, -15.551], [-5.453, -5.04, -15.568], [-1.225, -2.834, -15.565], [-2.702, -5.041, -15.516], [-9.914, -7.273, -15.474], [-8.315, -5.16, -15.484], [-4.108, -7.184, -14.757], [-6.969, -10.419, -13.707], [-7.049, -1.113, -13.712], [-1.285, -1.036, -13.707], [-9.57, -10.587, -13.697], [-4.087, -1.129, -13.665], [-8.262, -7.892, -13.56], [-5.631, -3.245, -13.46], [-2.617, -3.243, -13.426], [-6.264, -6.216, -13.413], [-10.844, -8.306, -13.1], [-5.204, -8.508, -12.928], [-8.494, -6.038, -11.598], [-6.173, -4.54, -11.581], [-2.241, -4.55, -11.558], [-8.282, -0.119, -11.499], [-10.51, -10.18, -11.478], [-6.079, -10.223, -11.438], [-8.318, -11.702, -11.34], [-4.198, -5.754, -11.104], [-2.077, -3.025, -9.488], [-6.252, -2.991, -9.44], [-8.342, -1.536, -9.4], [-4.168, -7.314, -9.396], [-4.151, -1.494, -9.381], [-8.338, -7.307, -9.375], [-6.251, -8.753, -9.316], [-10.428, -8.753, -9.321], [-2.089, -4.401, -7.323], [-6.258, -10.34, -7.317], [-6.241, -4.418, -7.318], [-10.437, -10.338, -7.32], [-8.347, -0.022, -7.318], [-4.174, -0.002, -7.289], [-4.16, -5.893, -7.283], [-8.349, -5.86, -7.275], [-6.262, -2.952, -5.218], [-2.087, -2.952, -5.218], [-6.262, -8.855, -5.218], [-10.436, -8.855, -5.218], [-8.349, -7.38, -5.218], [-4.174, -7.38, -5.218], [-4.174, -1.476, -5.218], [-8.349, -1.476, -5.218], [-4.174, 0.0, -3.131], [0.0, 0.0, -3.131], [-4.174, -5.904, -3.131], [-8.349, -5.904, -3.131], [-6.262, -4.428, -3.131], [-2.087, -4.428, -3.131], [-6.262, -10.331, -3.131], [-10.436, -10.331, -3.131], [-6.262, -8.855, -1.044], [-10.436, -8.855, -1.044], [-2.087, -2.952, -1.044], [-6.262, -2.952, -1.044], [-4.174, -1.476, -1.044], [-8.349, -1.476, -1.044], [-4.174, -7.38, -1.044], [-8.349, -7.38, -1.044], [-4.174, -5.904, 1.044], [-8.349, -5.904, 1.044], [0.0, 0.0, 1.044], [-4.174, 0.0, 1.044], [-6.262, -10.331, 1.044], [-10.436, -10.331, 1.044], [-2.087, -4.428, 1.044], [-6.262, -4.428, 1.044], [-2.087, -2.952, 3.131], [-6.262, -2.952, 3.131], [-10.436, -8.855, 3.131], [-6.262, -8.855, 3.131], [-4.174, -7.38, 3.131], [-8.349, -7.38, 3.131], [-8.349, -1.476, 3.131], [-4.174, -1.476, 3.131], [0.0, 0.0, 5.218], [-4.174, 0.0, 5.218], [-8.349, -5.904, 5.218], [-4.174, -5.904, 5.218], [-2.087, -4.428, 5.218], [-6.262, -4.428, 5.218], [-10.436, -10.331, 5.218], [-6.262, -10.331, 5.218], [-10.439, -8.81, 7.254], [-2.082, -2.97, 7.303], [-6.275, -2.942, 7.295], [-4.164, -1.504, 7.3], [-8.362, -1.478, 7.308], [-4.19, -7.362, 7.317], [-6.276, -8.862, 7.322], [-8.35, -7.348, 7.34], [-10.415, -10.427, 9.23], [-4.124, -0.017, 9.363], [-0.039, 0.001, 9.39], [-4.206, -5.878, 9.414], [-6.274, -4.387, 9.396], [-8.356, -5.853, 9.435], [-2.116, -4.386, 9.441], [-6.273, -10.306, 9.438], [-10.413, -8.965, 11.243], [-6.267, -8.884, 11.275], [-4.249, -7.558, 11.34], [-8.234, -7.431, 11.504], [-8.36, -1.37, 11.545], [-2.038, -2.933, 11.554], [-6.374, -3.037, 11.559], [-4.327, -1.38, 11.581], [-9.147, -11.732, 13.323], [-8.028, -4.644, 13.4], [-7.973, -0.005, 13.382], [-6.613, -7.009, 13.51], [-7.696, -9.579, 13.477], [-3.839, -6.746, 13.484], [-5.12, -9.551, 13.498], [-9.482, -7.008, 13.54], [-2.256, -4.68, 13.58], [-5.499, -4.643, 13.596], [-3.867, -2.668, 13.652], [-10.702, -9.704, 13.706], [-6.532, -0.817, 15.423], [-7.941, -3.044, 15.557], [-10.793, -7.978, 15.573], [-0.97, -0.876, 15.583], [-3.703, -0.924, 15.598], [-5.213, -7.923, 15.569], [-7.974, -7.913, 15.6], [-2.244, -3.1, 15.668], [-3.821, -5.375, 15.639], [-9.158, -10.387, 15.629], [-6.517, -10.476, 15.66], [-3.861, -10.358, 15.662], [-5.334, -3.097, 15.694], [-9.306, -5.432, 15.693], [-6.642, -5.457, 15.748], [-5.163, -4.729, 17.836], [-7.971, -4.7, 17.837], [-6.557, -7.139, 17.758], [-2.394, -4.748, 17.848], [-9.391, -7.122, 17.72], [-7.959, -9.473, 17.747], [-3.775, -7.107, 17.703], [-10.725, -9.502, 17.817], [-5.132, -0.061, 17.786], [-5.151, -9.486, 17.768], [-7.946, -0.035, 17.809], [-6.585, -2.33, 17.83], [-2.37, -0.082, 17.861], [-0.966, -2.358, 17.86], [-3.767, -2.407, 17.819], [-5.174, -3.238, 19.953], [-7.966, -3.246, 19.976], [-6.575, -5.644, 19.952], [-2.387, -3.207, 19.982], [-9.328, -5.618, 19.962], [-8.005, -7.925, 19.925], [-3.776, -5.613, 19.98], [-10.714, -7.931, 19.963], [-9.343, -10.227, 19.986], [-5.121, -7.911, 19.909], [-3.703, -10.214, 19.988], [-6.544, -0.732, 19.934], [-6.603, -10.158, 19.896], [-0.981, -0.7, 20.018], [-3.766, -0.791, 19.98]]}, "structure_relaxed_in_r2scan": {"lattice_angstrom": [[-8.349, 0.0, 0.0], [-4.174, -11.807, 0.0], [1.749, -2.157, 37.736]], "species": ["Zn", "Zn", "Zn", "Zn", "Zn", "Zn", "Zn", "Zn", "Zn", "Zn", "Zn", "Zn", "Zn", "Zn", "Zn", "Zn", "Zn", "Zn", "Zn", "Zn", "Zn", "Zn", "Zn", "Zn", "Zn", "Zn", "In", "P", "P", "In", "P", "P", "In", "Zn", "In", "In", "P", "P", "P", "P", "In", "In", "P", "P", "P", "P", "In", "In", "In", "In", "In", "In", "In", "In", "P", "P", "P", "P", "In", "In", "In", "In", "P", "P", "P", "P", "In", "In", "In", "In", "P", "P", "P", "P", "In", "In", "In", "In", "P", "P", "P", "P", "In", "In", "In", "In", "P", "P", "P", "P", "In", "In", "In", "In", "P", "P", "P", "P", "In", "In", "In", "P", "P", "P", "In", "P", "P", "In", "In", "In", "P", "In", "P", "P", "In", "Zn", "P", "P", "P", "In", "In", "P", "Zn", "Zn", "Zn", "Zn", "Zn", "Zn", "Zn", "Zn", "Zn", "Zn", "Zn", "Zn", "Zn", "Zn", "Zn", "Zn", "Zn", "Zn", "Zn", "Zn", "Zn", "Zn", "Zn", "Zn", "Zn", "Zn", "Zn", "Zn", "Zn", "Zn", "Zn", "Zn", "Zn", "Zn", "Zn", "Zn", "Zn", "Zn", "Zn", "Zn", "Zn", "Zn", "Zn", "Zn", "Zn", "Zn", "Zn", "Zn", "Zn", "Zn", "Zn", "Zn", "Zn", "Zn", "Zn", "Zn", "Zn"], "cartesian_positions_angstrom": [[-8.315, -0.21, -15.714], [-5.573, -0.262, -15.707], [-2.688, -0.206, -15.699], [-6.81, -7.318, -15.642], [-8.32, -9.479, -15.633], [-11.156, -9.642, -15.577], [-6.972, -2.834, -15.6], [-4.097, -2.783, -15.586], [-5.394, -9.596, -15.553], [-5.447, -5.052, -15.584], [-1.225, -2.825, -15.553], [-2.709, -5.044, -15.535], [-9.849, -7.28, -15.526], [-8.308, -5.129, -15.508], [-4.077, -7.21, -14.846], [-6.966, -10.429, -13.693], [-7.05, -1.15, -13.72], [-1.297, -1.083, -13.699], [-9.583, -10.584, -13.691], [-4.076, -1.116, -13.662], [-8.284, -7.857, -13.565], [-5.618, -3.232, -13.44], [-2.633, -3.24, -13.426], [-6.234, -6.21, -13.39], [-10.84, -8.306, -13.103], [-5.212, -8.517, -12.993], [-8.509, -6.028, -11.608], [-6.175, -4.557, -11.576], [-2.263, -4.563, -11.568], [-8.279, -0.102, -11.513], [-10.505, -10.174, -11.473], [-6.069, -10.201, -11.442], [-8.311, -11.702, -11.334], [-4.203, -5.791, -11.113], [-2.083, -3.036, -9.515], [-6.255, -2.993, -9.454], [-8.349, -1.538, -9.41], [-4.172, -7.318, -9.38], [-4.156, -1.5, -9.375], [-8.34, -7.307, -9.38], [-6.252, -8.751, -9.315], [-10.431, -8.747, -9.317], [-2.088, -4.396, -7.325], [-6.259, -10.343, -7.314], [-6.245, -4.415, -7.319], [-10.442, -10.341, -7.318], [-8.349, -0.029, -7.327], [-4.176, -0.002, -7.294], [-4.157, -5.886, -7.286], [-8.35, -5.861, -7.282], [-6.262, -2.952, -5.218], [-2.087, -2.952, -5.218], [-6.262, -8.855, -5.218], [-10.436, -8.855, -5.218], [-8.349, -7.38, -5.218], [-4.174, -7.38, -5.218], [-4.174, -1.476, -5.218], [-8.349, -1.476, -5.218], [-4.174, 0.0, -3.131], [0.0, 0.0, -3.131], [-4.174, -5.904, -3.131], [-8.349, -5.904, -3.131], [-6.262, -4.428, -3.131], [-2.087, -4.428, -3.131], [-6.262, -10.331, -3.131], [-10.436, -10.331, -3.131], [-6.262, -8.855, -1.044], [-10.436, -8.855, -1.044], [-2.087, -2.952, -1.044], [-6.262, -2.952, -1.044], [-4.174, -1.476, -1.044], [-8.349, -1.476, -1.044], [-4.174, -7.38, -1.044], [-8.349, -7.38, -1.044], [-4.174, -5.904, 1.044], [-8.349, -5.904, 1.044], [0.0, 0.0, 1.044], [-4.174, 0.0, 1.044], [-6.262, -10.331, 1.044], [-10.436, -10.331, 1.044], [-2.087, -4.428, 1.044], [-6.262, -4.428, 1.044], [-2.087, -2.952, 3.131], [-6.262, -2.952, 3.131], [-10.436, -8.855, 3.131], [-6.262, -8.855, 3.131], [-4.174, -7.38, 3.131], [-8.349, -7.38, 3.131], [-8.349, -1.476, 3.131], [-4.174, -1.476, 3.131], [0.0, 0.0, 5.218], [-4.174, 0.0, 5.218], [-8.349, -5.904, 5.218], [-4.174, -5.904, 5.218], [-2.087, -4.428, 5.218], [-6.262, -4.428, 5.218], [-10.436, -10.331, 5.218], [-6.262, -10.331, 5.218], [-10.443, -8.811, 7.271], [-2.082, -2.965, 7.309], [-6.278, -2.935, 7.3], [-4.167, -1.503, 7.291], [-8.365, -1.471, 7.309], [-4.192, -7.356, 7.314], [-6.275, -8.857, 7.327], [-8.353, -7.345, 7.336], [-10.421, -10.429, 9.245], [-4.125, -0.006, 9.351], [-0.044, 0.002, 9.409], [-4.214, -5.863, 9.417], [-6.28, -4.367, 9.398], [-8.366, -5.824, 9.424], [-2.128, -4.363, 9.452], [-6.277, -10.31, 9.429], [-10.402, -8.907, 11.232], [-6.283, -8.898, 11.279], [-4.259, -7.58, 11.295], [-8.225, -7.408, 11.453], [-8.378, -1.368, 11.569], [-2.065, -2.917, 11.588], [-6.375, -3.011, 11.583], [-4.347, -1.346, 11.573], [-9.162, -11.79, 13.394], [-8.04, -4.616, 13.455], [-7.953, -0.017, 13.408], [-6.66, -7.025, 13.533], [-7.7, -9.595, 13.519], [-3.88, -6.8, 13.466], [-5.133, -9.54, 13.522], [-9.421, -7.014, 13.556], [-2.311, -4.706, 13.578], [-5.482, -4.653, 13.583], [-3.899, -2.647, 13.654], [-10.677, -9.705, 13.698], [-6.546, -0.82, 15.482], [-7.947, -3.057, 15.54], [-10.782, -7.978, 15.564], [-0.962, -0.863, 15.607], [-3.694, -0.893, 15.614], [-5.182, -7.92, 15.59], [-7.966, -7.916, 15.605], [-2.27, -3.102, 15.664], [-3.809, -5.411, 15.637], [-9.175, -10.374, 15.654], [-6.488, -10.448, 15.683], [-3.832, -10.356, 15.672], [-5.328, -3.115, 15.691], [-9.337, -5.437, 15.689], [-6.656, -5.473, 15.692], [-5.15, -4.742, 17.823], [-7.968, -4.721, 17.826], [-6.555, -7.114, 17.734], [-2.383, -4.76, 17.858], [-9.381, -7.142, 17.737], [-7.945, -9.469, 17.758], [-3.75, -7.126, 17.728], [-10.72, -9.509, 17.817], [-5.148, -0.064, 17.784], [-5.15, -9.488, 17.803], [-7.94, -0.055, 17.807], [-6.584, -2.369, 17.833], [-2.358, -0.074, 17.86], [-0.968, -2.4, 17.856], [-3.771, -2.425, 17.814], [-5.157, -3.237, 19.971], [-7.96, -3.261, 19.99], [-6.548, -5.63, 19.938], [-2.378, -3.242, 20.007], [-9.308, -5.621, 19.98], [-7.966, -7.922, 19.934], [-3.76, -5.619, 19.982], [-10.707, -7.939, 19.953], [-9.345, -10.236, 20.002], [-5.133, -7.913, 19.916], [-3.734, -10.232, 19.988], [-6.547, -0.777, 19.958], [-6.588, -10.199, 19.921], [-0.982, -0.763, 20.004], [-3.768, -0.79, 19.964]]}}, {"contact_face": "(10-10)", "contact_strains_percent": [3.7, -5.5], "area_angstrom2": 98.6, "formula": "In47P48Zn94", "electron_barrier_eV": 0.31, "hole_barrier_eV": 1.03, "interface_energy_J_per_m2": 0.81, "k_mesh": [4, 2, 1], "largest_force_eV_per_angstrom": 0.03, "relaxation_settled": true, "thickest_mixed_layer_angstrom": 0.7, "contact_atoms": 94, "contact_atoms_over_3.6_angstrom_from_the_semiconductors": 65, "structure_from_the_learned_potential": {"lattice_angstrom": [[4.174, 5.904, 0.0], [-12.523, 5.904, 0.0], [2.835, 1.015, 39.073]], "species": ["Zn", "Zn", "Zn", "Zn", "Zn", "Zn", "Zn", "Zn", "Zn", "Zn", "Zn", "Zn", "Zn", "Zn", "Zn", "Zn", "Zn", "Zn", "Zn", "Zn", "Zn", "Zn", "Zn", "Zn", "Zn", "Zn", "Zn", "Zn", "Zn", "Zn", "In", "P", "P", "P", "In", "P", "In", "Zn", "P", "P", "In", "In", "P", "In", "In", "P", "P", "In", "P", "P", "In", "P", "In", "In", "In", "In", "In", "In", "P", "P", "P", "P", "In", "In", "In", "In", "P", "P", "P", "P", "In", "In", "In", "In", "P", "P", "P", "P", "In", "In", "In", "In", "P", "P", "P", "P", "In", "In", "In", "In", "P", "P", "P", "P", "In", "In", "In", "In", "P", "P", "P", "P", "In", "P", "In", "In", "P", "In", "P", "P", "In", "In", "P", "P", "P", "P", "In", "In", "In", "In", "In", "P", "P", "P", "P", "In", "Zn", "Zn", "Zn", "Zn", "Zn", "Zn", "Zn", "Zn", "Zn", "Zn", "Zn", "Zn", "Zn", "Zn", "Zn", "Zn", "Zn", "Zn", "Zn", "Zn", "Zn", "Zn", "Zn", "Zn", "Zn", "Zn", "Zn", "Zn", "Zn", "Zn", "Zn", "Zn", "Zn", "Zn", "Zn", "Zn", "Zn", "Zn", "Zn", "Zn", "Zn", "Zn", "Zn", "Zn", "Zn", "Zn", "Zn", "Zn", "Zn", "Zn", "Zn", "Zn", "Zn", "Zn", "Zn", "Zn", "Zn", "Zn", "Zn", "Zn", "Zn", "Zn", "Zn"], "cartesian_positions_angstrom": [[0.461, 3.776, -16.164], [-3.922, 4.896, -16.225], [-8.581, 5.813, -16.019], [3.016, 4.403, -15.993], [-6.96, 11.01, -15.986], [-1.279, 5.67, -15.982], [-6.633, 4.035, -15.878], [-7.657, 8.47, -16.028], [-10.401, 7.773, -15.883], [-2.097, 3.055, -15.932], [-4.998, 9.118, -15.671], [-4.601, 2.427, -15.726], [-5.761, 6.619, -15.757], [-0.431, 1.124, -15.67], [1.248, 6.39, -15.619], [-3.209, 7.329, -15.703], [0.008, 4.821, -13.821], [-8.815, 7.46, -13.896], [-7.113, 5.536, -13.813], [-1.326, 7.126, -13.771], [-2.607, 4.666, -13.873], [-5.048, 4.04, -13.766], [-9.644, 4.732, -13.652], [-11.505, 6.53, -13.623], [-6.202, 8.155, -13.539], [-8.059, 9.936, -13.592], [2.577, 5.694, -13.436], [-1.075, 2.532, -13.477], [-3.422, 9.01, -13.182], [1.844, 3.224, -13.159], [-4.137, 5.596, -11.627], [-2.322, 7.504, -11.59], [-1.901, 1.53, -11.475], [-10.523, 7.39, -11.428], [0.068, 6.083, -11.478], [-6.161, 7.199, -11.409], [-8.378, 5.878, -11.338], [0.007, 0.178, -11.07], [-8.31, 10.332, -9.458], [-0.013, 4.554, -9.419], [-6.265, 8.801, -9.399], [2.068, 3.064, -9.382], [-4.142, 4.372, -9.391], [-2.026, 2.98, -9.356], [-2.089, 8.872, -9.385], [-8.378, 4.388, -9.311], [-10.455, 7.417, -7.336], [-8.319, 11.77, -7.325], [-2.037, 1.469, -7.303], [-2.095, 7.375, -7.318], [-4.178, 5.89, -7.315], [-6.264, 7.359, -7.299], [0.016, 5.949, -7.272], [-8.375, 5.934, -7.27], [-6.262, 8.855, -5.218], [-6.262, 2.952, -5.218], [-10.436, 8.855, -5.218], [-2.087, 2.952, -5.218], [-8.349, 4.428, -5.218], [-4.174, 4.428, -5.218], [-8.349, 10.331, -5.218], [0.0, 4.428, -5.218], [-8.349, 5.904, -3.131], [-4.174, 5.904, -3.131], [-12.524, 5.904, -3.131], [0.0, 5.904, -3.131], [-6.262, 7.38, -3.131], [-2.087, 7.38, -3.131], [-10.436, 7.38, -3.131], [-2.087, 1.476, -3.131], [-6.262, 8.855, -1.044], [-6.262, 2.952, -1.044], [-10.436, 8.855, -1.044], [-2.087, 2.952, -1.044], [-8.349, 4.428, -1.044], [-4.174, 4.428, -1.044], [-8.349, 10.331, -1.044], [0.0, 4.428, -1.044], [-8.349, 5.904, 1.044], [-4.174, 5.904, 1.044], [-12.524, 5.904, 1.044], [0.0, 5.904, 1.044], [-6.262, 7.38, 1.044], [-2.087, 7.38, 1.044], [-10.436, 7.38, 1.044], [-2.087, 1.476, 1.044], [-6.262, 8.855, 3.131], [-6.262, 2.952, 3.131], [-10.436, 8.855, 3.131], [-2.087, 2.952, 3.131], [-8.349, 4.428, 3.131], [-4.174, 4.428, 3.131], [-8.349, 10.331, 3.131], [0.0, 4.428, 3.131], [-8.349, 5.904, 5.218], [-4.174, 5.904, 5.218], [-12.524, 5.904, 5.218], [0.0, 5.904, 5.218], [-6.262, 7.38, 5.218], [-2.087, 7.38, 5.218], [-10.436, 7.38, 5.218], [-2.087, 1.476, 5.218], [2.064, 2.976, 7.282], [-8.338, 10.303, 7.284], [-2.094, 8.862, 7.292], [-6.24, 8.852, 7.303], [-4.18, 4.419, 7.3], [-2.104, 2.934, 7.325], [-8.348, 4.447, 7.313], [-0.027, 4.43, 7.337], [4.15, 5.886, 9.344], [-8.36, 5.991, 9.349], [-10.497, 7.397, 9.372], [-2.1, 7.378, 9.38], [-2.099, 1.42, 9.406], [-6.219, 7.386, 9.415], [-4.149, 5.877, 9.392], [-0.03, 5.887, 9.45], [2.062, 2.94, 11.46], [-6.261, 3.002, 11.405], [-6.231, 8.916, 11.458], [-4.041, 4.312, 11.412], [-8.383, 10.356, 11.44], [-8.31, 4.585, 11.468], [-0.175, 4.469, 11.638], [-2.055, 2.666, 11.639], [-8.218, 6.19, 13.324], [-1.11, 5.937, 13.379], [-3.841, 5.251, 13.553], [-5.645, 7.033, 13.736], [3.484, 5.182, 13.625], [-3.029, 7.709, 13.784], [1.612, 6.98, 13.842], [-4.686, 2.544, 13.754], [1.044, 4.263, 13.85], [-9.912, 7.994, 13.987], [-7.43, 8.811, 14.001], [-0.049, 1.765, 14.024], [-4.812, 9.543, 14.037], [-10.701, 5.568, 14.166], [-6.32, 4.589, 14.235], [-2.574, 6.12, 15.804], [-3.294, 3.656, 15.611], [-0.748, 4.382, 15.84], [1.942, 5.316, 16.039], [-8.826, 9.298, 16.072], [-4.447, 7.947, 16.221], [0.038, 7.011, 15.984], [-6.992, 7.288, 16.226], [-12.215, 5.989, 16.252], [-1.917, 8.708, 16.186], [1.138, 2.688, 16.179], [-9.605, 6.72, 16.357], [-6.25, 9.913, 16.313], [-7.878, 4.778, 16.253], [-1.549, 1.956, 16.416], [-5.138, 5.386, 16.475], [-5.59, 6.952, 18.615], [-8.157, 6.232, 18.508], [-3.008, 7.672, 18.53], [0.645, 4.052, 18.343], [-10.806, 5.514, 18.573], [-1.906, 3.293, 18.708], [3.268, 4.771, 18.366], [-4.419, 2.648, 18.184], [-7.438, 8.806, 18.515], [-10.028, 8.103, 18.664], [-4.791, 9.531, 18.499], [-1.186, 5.882, 18.164], [-0.068, 1.473, 18.589], [-3.705, 5.129, 18.671], [1.395, 6.619, 18.525], [-6.346, 4.308, 18.671], [-6.8, 5.765, 20.83], [-9.379, 5.062, 20.74], [-4.15, 6.542, 20.939], [-0.547, 2.832, 21.04], [-7.815, 10.235, 20.773], [-3.197, 2.091, 20.923], [2.062, 3.604, 20.851], [-1.544, 7.28, 20.642], [-8.636, 7.65, 20.929], [1.286, 1.034, 20.95], [-6.014, 8.375, 20.856], [-2.397, 4.638, 20.932], [-1.314, 0.308, 20.686], [-4.984, 3.916, 21.034], [0.206, 5.387, 20.599], [-7.538, 3.186, 20.891]]}, "structure_relaxed_in_r2scan": {"lattice_angstrom": [[4.174, 5.904, 0.0], [-12.523, 5.904, 0.0], [2.874, 1.054, 39.13]], "species": ["Zn", "Zn", "Zn", "Zn", "Zn", "Zn", "Zn", "Zn", "Zn", "Zn", "Zn", "Zn", "Zn", "Zn", "Zn", "Zn", "Zn", "Zn", "Zn", "Zn", "Zn", "Zn", "Zn", "Zn", "Zn", "Zn", "Zn", "Zn", "Zn", "Zn", "In", "P", "P", "P", "In", "P", "In", "Zn", "P", "P", "In", "In", "P", "In", "In", "P", "P", "In", "P", "P", "In", "P", "In", "In", "In", "In", "In", "In", "P", "P", "P", "P", "In", "In", "In", "In", "P", "P", "P", "P", "In", "In", "In", "In", "P", "P", "P", "P", "In", "In", "In", "In", "P", "P", "P", "P", "In", "In", "In", "In", "P", "P", "P", "P", "In", "In", "In", "In", "P", "P", "P", "P", "In", "P", "In", "In", "P", "In", "P", "P", "In", "In", "P", "P", "P", "P", "In", "In", "In", "In", "In", "P", "P", "P", "P", "In", "Zn", "Zn", "Zn", "Zn", "Zn", "Zn", "Zn", "Zn", "Zn", "Zn", "Zn", "Zn", "Zn", "Zn", "Zn", "Zn", "Zn", "Zn", "Zn", "Zn", "Zn", "Zn", "Zn", "Zn", "Zn", "Zn", "Zn", "Zn", "Zn", "Zn", "Zn", "Zn", "Zn", "Zn", "Zn", "Zn", "Zn", "Zn", "Zn", "Zn", "Zn", "Zn", "Zn", "Zn", "Zn", "Zn", "Zn", "Zn", "Zn", "Zn", "Zn", "Zn", "Zn", "Zn", "Zn", "Zn", "Zn", "Zn", "Zn", "Zn", "Zn", "Zn", "Zn"], "cartesian_positions_angstrom": [[0.436, 3.69, -16.104], [-3.956, 4.872, -16.112], [-8.518, 5.844, -16.046], [3.037, 4.397, -16.08], [-6.914, 11.02, -16.026], [-1.338, 5.615, -15.962], [-6.604, 4.066, -15.907], [-7.63, 8.468, -16.089], [-10.349, 7.744, -15.95], [-2.16, 2.969, -15.965], [-4.977, 9.144, -15.734], [-4.678, 2.339, -15.812], [-5.757, 6.658, -15.793], [-0.42, 1.109, -15.805], [1.223, 6.324, -15.765], [-3.172, 7.376, -15.942], [0.043, 4.841, -13.806], [-8.772, 7.459, -13.953], [-7.028, 5.552, -13.764], [-1.269, 7.079, -13.737], [-2.57, 4.533, -13.838], [-5.052, 3.912, -13.748], [-9.626, 4.782, -13.683], [-11.505, 6.571, -13.691], [-6.19, 8.2, -13.495], [-8.057, 9.939, -13.619], [2.601, 5.735, -13.533], [-0.947, 2.507, -13.516], [-3.494, 9.041, -13.199], [1.881, 3.198, -13.22], [-4.166, 5.562, -11.642], [-2.437, 7.531, -11.658], [-1.896, 1.553, -11.497], [-10.57, 7.442, -11.389], [0.098, 6.073, -11.485], [-6.193, 7.166, -11.389], [-8.462, 5.929, -11.33], [-0.015, 0.246, -10.981], [-8.307, 10.336, -9.448], [-0.024, 4.581, -9.403], [-6.262, 8.795, -9.404], [2.059, 3.09, -9.35], [-4.159, 4.35, -9.39], [-2.019, 2.98, -9.366], [-2.115, 8.855, -9.423], [-8.387, 4.4, -9.321], [-10.454, 7.418, -7.317], [-8.32, 11.773, -7.322], [-2.042, 1.476, -7.3], [-2.115, 7.383, -7.325], [-4.19, 5.879, -7.327], [-6.27, 7.361, -7.291], [0.004, 5.963, -7.267], [-8.376, 5.929, -7.278], [-6.262, 8.855, -5.218], [-6.262, 2.952, -5.218], [-10.436, 8.855, -5.218], [-2.087, 2.952, -5.218], [-8.349, 4.428, -5.218], [-4.174, 4.428, -5.218], [-8.349, 10.331, -5.218], [0.0, 4.428, -5.218], [-8.349, 5.904, -3.131], [-4.174, 5.904, -3.131], [-12.524, 5.904, -3.131], [0.0, 5.904, -3.131], [-6.262, 7.38, -3.131], [-2.087, 7.38, -3.131], [-10.436, 7.38, -3.131], [-2.087, 1.476, -3.131], [-6.262, 8.855, -1.044], [-6.262, 2.952, -1.044], [-10.436, 8.855, -1.044], [-2.087, 2.952, -1.044], [-8.349, 4.428, -1.044], [-4.174, 4.428, -1.044], [-8.349, 10.331, -1.044], [0.0, 4.428, -1.044], [-8.349, 5.904, 1.044], [-4.174, 5.904, 1.044], [-12.524, 5.904, 1.044], [0.0, 5.904, 1.044], [-6.262, 7.38, 1.044], [-2.087, 7.38, 1.044], [-10.436, 7.38, 1.044], [-2.087, 1.476, 1.044], [-6.262, 8.855, 3.131], [-6.262, 2.952, 3.131], [-10.436, 8.855, 3.131], [-2.087, 2.952, 3.131], [-8.349, 4.428, 3.131], [-4.174, 4.428, 3.131], [-8.349, 10.331, 3.131], [0.0, 4.428, 3.131], [-8.349, 5.904, 5.218], [-4.174, 5.904, 5.218], [-12.524, 5.904, 5.218], [0.0, 5.904, 5.218], [-6.262, 7.38, 5.218], [-2.087, 7.38, 5.218], [-10.436, 7.38, 5.218], [-2.087, 1.476, 5.218], [2.046, 2.98, 7.28], [-8.349, 10.288, 7.252], [-2.097, 8.861, 7.298], [-6.24, 8.852, 7.308], [-4.188, 4.424, 7.287], [-2.115, 2.936, 7.322], [-8.348, 4.451, 7.303], [-0.044, 4.44, 7.332], [4.124, 5.875, 9.294], [-8.376, 6.009, 9.329], [-10.527, 7.388, 9.341], [-2.119, 7.387, 9.383], [-2.121, 1.414, 9.378], [-6.226, 7.396, 9.42], [-4.161, 5.873, 9.384], [-0.052, 5.883, 9.458], [2.016, 2.93, 11.434], [-6.309, 3.046, 11.396], [-6.254, 8.954, 11.459], [-4.054, 4.275, 11.365], [-8.432, 10.332, 11.351], [-8.342, 4.634, 11.456], [-0.224, 4.451, 11.626], [-2.068, 2.622, 11.639], [-8.221, 6.151, 13.375], [-1.051, 5.915, 13.425], [-3.859, 5.24, 13.485], [-5.657, 7.008, 13.79], [3.479, 5.072, 13.568], [-3.038, 7.688, 13.776], [1.591, 6.882, 13.828], [-4.665, 2.521, 13.728], [1.003, 4.203, 13.855], [-9.927, 7.994, 13.977], [-7.447, 8.793, 14.056], [-0.037, 1.64, 14.062], [-4.833, 9.534, 14.08], [-10.765, 5.53, 14.202], [-6.337, 4.512, 14.262], [-2.58, 6.113, 15.802], [-3.308, 3.656, 15.609], [-0.754, 4.404, 15.968], [1.903, 5.253, 16.124], [-8.875, 9.245, 16.218], [-4.432, 7.947, 16.283], [0.05, 7.036, 16.088], [-7.015, 7.28, 16.305], [-12.264, 5.928, 16.339], [-1.878, 8.707, 16.306], [1.079, 2.659, 16.213], [-9.652, 6.651, 16.334], [-6.279, 9.877, 16.351], [-7.872, 4.733, 16.299], [-1.563, 1.925, 16.333], [-5.123, 5.387, 16.48], [-5.579, 6.94, 18.635], [-8.182, 6.23, 18.517], [-2.97, 7.667, 18.687], [0.671, 4.062, 18.464], [-10.817, 5.508, 18.619], [-1.905, 3.321, 18.629], [3.289, 4.758, 18.521], [-4.477, 2.57, 18.408], [-7.426, 8.8, 18.579], [-10.046, 8.091, 18.622], [-4.776, 9.504, 18.54], [-1.164, 5.888, 18.27], [-0.082, 1.481, 18.593], [-3.717, 5.108, 18.685], [1.448, 6.62, 18.552], [-6.355, 4.338, 18.686], [-6.725, 5.822, 20.886], [-9.313, 5.093, 20.754], [-4.086, 6.578, 20.958], [-0.487, 2.873, 20.96], [-7.766, 10.268, 20.854], [-3.07, 2.143, 20.901], [2.128, 3.633, 20.848], [-1.468, 7.322, 20.823], [-8.585, 7.667, 20.895], [1.349, 1.066, 20.933], [-5.942, 8.408, 20.88], [-2.283, 4.707, 20.927], [-1.248, 0.322, 20.804], [-4.892, 3.998, 20.988], [0.323, 5.47, 20.786], [-7.458, 3.249, 20.926]]}}], "notes_on_the_results": {"notes": ["in 1 of its 4 cells the two crystals have mixed, so the interface isn't abrupt: the barrier there is that of the mixed layer found, and not of the contact's own crystal and face, and the interface energy includes the heat of that reaction, as far as this thin cell and short search let it go", "the search could add or remove atoms at the chemical potentials given, as if from a reservoir, and the interface energy includes what that gained; had the two crystals been their only source, with pure elements left over, the same cells would give 0.76 J/m², or less if those elements reacted in turn", "in cells 2 and 4 the thin contact has sheared, changed its structure or lost its order, as most atoms in its middle have left its crystal's sites, and the interface energy includes what that gained", "the learned potential has this contact's own cell up to 12% from r²SCAN's, so its choice of cells, and the strain energy that the interface energy rests on, are less sure"]}, "run_times": ["structure search with the learned potential PET-MAD, 5 runs (179 to 213 atoms): 1,125 to 1,422 s each on 16 vCPUs (AMD EPYC, Intel Xeon).", "r²SCAN relaxation in our DFT code, 4 runs (179 to 195 atoms): 187 to 304 s each on 16 vCPUs (AMD EPYC, Intel Xeon).", "r²SCAN single point in our DFT code (180 atoms): 390 s on 60 vCPUs (Intel Xeon).", "r²SCAN single point in our DFT code, 3 runs (179 to 195 atoms): 89 to 199 s each on 60 vCPUs (AMD EPYC, Intel Xeon)."]}